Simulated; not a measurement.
{"formula": "HfZr2In", "space_group": "P4/mmm", "property": "orbital make-up of the electronic states", "method": {"name": "r²SCAN, with Löwdin's projections of the states", "program": "our DFT code", "known_error": "In our tests on 61 crystals, our DFT code and VASP agreed within 0.05 eV on a centre and 1 point on a share nine times in ten, but another choice of orbitals often changes a share by 10 to 60% of itself, and typically moves a centre by 0.1 eV, or by 0.3 for an early metal's d and 0.7 for a metal's p."}, "notes": ["Our DFT code projects the states on free atoms' orbitals, made orthogonal by Löwdin's method, and our own script averages over energy, so counts and shares are approximate.", "A shell's centre is the mean energy of the middle 80% of its filled states, over all its element's atoms, and its marks are the means around their 10% and 90% points. Its count includes its share of the bonds, so a formally empty shell has one too.", "Energies are from the Fermi level, and states are counted down to −17 eV. A shell may have gaps between its marks, so its centre is a mean and needn't be a level. Weight in a distant band can pull a mark far out, and the centre too.", "Densities of states are of both spins, and are converged to about 5%, except beside narrow peaks and in dips. Those at the Fermi level are averaged over about 0.1 eV, so beside a steep edge they take in its tail.", "The rest of the states lies in shells that aren't named, such as most elements' outer s, or in no orbital, as between the atoms. Most metals' empty p shells aren't projected on, so their neighbours' counts and shares take in part of that weight.", "These states are calculated without spin–orbit coupling, which would split Hf 5d and In 5p."], "caution": "The crystal's structure or ground state is in some doubt; see the notes after the results.", "structure": {"cell": {"a": 3.163, "c": 9.075}, "sites": [["Hf", "1a", 0, 0, 0], ["Zr", "2h", 0.5, 0.5, 0.2483], ["In", "1b", 0, 0, 0.5]], "relaxed_in": "r²SCAN", "starting_structure": "a calculated one from the Alexandria database"}, "values": {"filled_shells": {"Hf 5d": {"electrons_per_atom": 2.9, "centre_eV": -1.48, "lower_mark_eV": -2.8, "upper_mark_eV": -0.4}, "Zr 4d": {"electrons_per_atom": 3.1, "centre_eV": -1.45, "lower_mark_eV": -3.6, "upper_mark_eV": -0.2}, "In 5s": {"electrons_per_atom": 1.1, "centre_eV": -6.04, "lower_mark_eV": -8.2, "upper_mark_eV": -2.8}, "In 5p": {"electrons_per_atom": 2.3, "centre_eV": -2.7, "lower_mark_eV": -6.4, "upper_mark_eV": -0.6}}, "states_at_the_fermi_level_per_eV_per_atom": 0.91, "mean_states_per_eV_per_atom_in_ranges_from_the_fermi_level": {"−1.5 to 0 eV": 1.04, "−0.3 to 0 eV": 1.06, "0 to 0.3 eV": 0.75, "0 to 1.5 eV": 0.89}, "shares_at_the_fermi_level_percent": {"Zr 4d": 58, "Hf 5d": 15, "In 5p": 12, "In 5s": 2, "the rest": 13}, "states_at_the_fermi_level_per_eV_per_atom_of_its_element": {"Hf 5d": 0.56, "Zr 4d": 1.06, "In 5s": 0.059, "In 5p": 0.43}}, "ground_state": {"method": "r²SCAN", "program": "our DFT code", "energy_above_hull_meV_per_atom": 50, "magnetic_order": "none"}, "notes_on_the_results": {"notes": ["Within 1.5 eV of the Fermi level the density of states, per eV and atom and averaged over about 0.1 eV, is highest (1.35) at −1.45 eV. It stays above half of that from −2.58 to +0.23 eV, which reaches beyond those 1.5 eV. Within 1.5 eV of the Fermi level it is lowest (0.63) at +0.30 eV.", "The remaining notes are on the crystal's structure and ground state.", "Another structure of this formula, one from OQMD in space group P4/mmm too but with its atoms arranged differently, lies 44 meV per atom below the crystal."]}, "run_times": {"this_property": ["Our DFT code, r²SCAN single point with density of states (4 atoms, 484 k-points, 3,528-point k-mesh for the density of states): 51 s on 4 vCPUs (Intel Xeon)."]}}